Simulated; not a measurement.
{"material": "amorphous Ga₁O₁.₀₉N₀.₂₇ on Ge", "family": "amorphous insulators on silicon, germanium and other cubic channels", "design": {"channel": "Ge", "host": "Ga", "guest": null, "share": 0.4, "nitrogen": 0.2}, "what": "one periodic stack of amorphous Ga₁O₁.₀₉N₀.₂₇ and Ge(001), with two interfaces", "formula": "Ga67Ge88N21O85", "method": "A stack is periodic, with two abrupt interfaces on Ge(001), and has no native oxide, interlayer, hydrogen or fixed charge. The insulator has just enough extra anions to take the electrons of the faces' cut bonds. The insulator was melted and quenched between the faces by the learned potential PET-MAD, with every mass set to 25 u, under restraints that keep the channel whole, its back bonds free of anions, the anions apart and the film unpolarised. Then r²SCAN relaxed it for up to about eight steps at one k-point, with the channel's inner planes held, and lined up the two sides by the potentials at their atoms. The insulator's edges are medians over 6 cells of the glass alone, which PET-MAD quenched and r²SCAN relaxed. They are from PBE0 with 1/ε∞ of exact exchange, in one snapshot of PET-MAD's zero-point and 300 K vibrations. The channel's edges are HSE06's at r²SCAN's lattice, with the valence edge raised as spin–orbit coupling raises r²SCAN's. The code is our DFT code, but for the channel's lattice and spin–orbit shift and the glass's ε∞, which are VASP's.", "check_against_measurements": {"summary": "This method failed its check, against internal photoemission from one group on 12 channels and photoemission from seven groups on silicon. Between channels, a change in the insulator's conduction edge over the channel's valence edge was 0.68 eV off (root mean square), where 0.5 was allowed and predicting no change gives 0.70. A change of insulator was 0.69 eV off for electrons, against 0.64, and 0.87 for holes, against 0.92. Without silica, both were about twice as far off as predicting no change. Against internal photoemission, the conduction edges of insulators other than silica lay 0.5 eV too low on silicon, on average, and 0.5 eV too high on germanium. Barriers for holes were 0.7 eV too high on average, and Al₂O₃'s and HfO₂'s on silicon 0.9 to 2.3 eV too high. Nine of the alloy channels weren't compared, SiGe among them. The channel's gap, which the barrier for electrons subtracts, is unchecked, as are the density, the permittivity and the bonds.", "properties": {}}, "caveats": ["The potential feels no long-range field, and it sets where the ions near the interface end up, and so the interface's dipole. Melting eight pairs again in r²SCAN moved their mean barriers by up to 0.7 eV, and the standard errors leave that out.", "A stack has a gap if r²SCAN gives it over 0.3 eV at its one k-point. The others are averaged in, and the mean is unsound if they are the majority.", "By our own rule, a cell is partly crystallised if its cations' strongest Bragg peak is over half a perfect crystal's. Glassy ones have 0.15 to 0.4 of it, and some lie between.", "The hybrid's gaps of these glasses can miss those of real films by about 2 eV either way. Silica's is 9.9 eV against a measured 8.9 (Afanas'ev and Stesmans, 2000)."], "this_stack": {"electron_barrier_ev": 0.231, "hole_barrier_ev": 2.78, "r2scan_gap_at_one_k_point_ev": 0.097}, "mean_of_all_stacks": {"electron_barrier_ev": 0.213, "hole_barrier_ev": 2.801, "percent_with_a_gap": 60.0}, "partly_crystallised": false, "strongest_bragg_peak_of_the_cations": 0.208, "mean_atom_of_the_channel_faces": {"bonds_to_insulator_anions": 1.875, "bonds_to_insulator_cations": 0.0, "bonds_along_the_face": 0.125, "share_with_under_four_bonds": 0.062}, "largest_force_left_ev_angstrom": 0.109, "quench_ps": 13.8, "structure_from_learned_potential": {"lattice_angstrom": [[11.361, 0.0, 0.0], [0.0, 11.361, 0.0], [0.0, 0.0, 34.051]], "sites_fractional": [["Ge", 0.048, 0.0082, 0.4186], ["Ge", 0.2528, 0.224, 0.4237], ["Ge", 0.0528, 0.5333, 0.4263], ["Ge", 0.2484, 0.742, 0.4066], ["Ge", 0.4541, 0.9514, 0.4199], ["Ge", 0.7369, 0.2327, 0.4087], ["Ge", 0.5239, 0.5467, 0.4271], ["Ge", 0.7219, 0.7511, 0.4329], ["Ge", 0.1386, 0.3781, 0.3817], ["Ge", 0.3817, 0.1166, 0.3773], ["Ge", 0.1291, 0.8765, 0.369], ["Ge", 0.3928, 0.6227, 0.3725], ["Ge", 0.6209, 0.3933, 0.3802], ["Ge", 0.8935, 0.1195, 0.3784], ["Ge", 0.6242, 0.8706, 0.38], ["Ge", 0.8812, 0.6383, 0.3873], ["Ge", 0.0085, 0.256, 0.3367], ["Ge", 0.2554, 0.0056, 0.332], ["Ge", 0.9935, 0.7474, 0.3352], ["Ge", 0.2563, 0.4982, 0.3352], ["Ge", 0.5035, 0.2532, 0.3366], ["Ge", 0.7511, 0.9994, 0.3372], ["Ge", 0.5075, 0.7547, 0.333], ["Ge", 0.7598, 0.5084, 0.3386], ["Ge", 0.125, 0.125, 0.2919], ["Ge", 0.375, 0.375, 0.2919], ["Ge", 0.125, 0.625, 0.2919], ["Ge", 0.375, 0.875, 0.2919], ["Ge", 0.625, 0.125, 0.2919], ["Ge", 0.875, 0.375, 0.2919], ["Ge", 0.625, 0.625, 0.2919], ["Ge", 0.875, 0.875, 0.2919], ["Ge", 0.0, 0.0, 0.2502], ["Ge", 0.25, 0.25, 0.2502], ["Ge", 0.0, 0.5, 0.2502], ["Ge", 0.25, 0.75, 0.2502], ["Ge", 0.5, 0.0, 0.2502], ["Ge", 0.75, 0.25, 0.2502], ["Ge", 0.5, 0.5, 0.2502], ["Ge", 0.75, 0.75, 0.2502], ["Ge", 0.125, 0.375, 0.2085], ["Ge", 0.375, 0.125, 0.2085], ["Ge", 0.125, 0.875, 0.2085], ["Ge", 0.375, 0.625, 0.2085], ["Ge", 0.625, 0.375, 0.2085], ["Ge", 0.875, 0.125, 0.2085], ["Ge", 0.625, 0.875, 0.2085], ["Ge", 0.875, 0.625, 0.2085], ["Ge", 0.0, 0.25, 0.1668], ["Ge", 0.25, 0.0, 0.1668], ["Ge", 0.0, 0.75, 0.1668], ["Ge", 0.25, 0.5, 0.1668], ["Ge", 0.5, 0.25, 0.1668], ["Ge", 0.75, 0.0, 0.1668], ["Ge", 0.5, 0.75, 0.1668], ["Ge", 0.75, 0.5, 0.1668], ["Ge", 0.125, 0.125, 0.1251], ["Ge", 0.375, 0.375, 0.1251], ["Ge", 0.125, 0.625, 0.1251], ["Ge", 0.375, 0.875, 0.1251], ["Ge", 0.625, 0.125, 0.1251], ["Ge", 0.875, 0.375, 0.1251], ["Ge", 0.625, 0.625, 0.1251], ["Ge", 0.875, 0.875, 0.1251], ["Ge", 0.0008, 0.9981, 0.0842], ["Ge", 0.2548, 0.2495, 0.0821], ["Ge", 0.0042, 0.4964, 0.0837], ["Ge", 0.2494, 0.7567, 0.0826], ["Ge", 0.4969, 0.9986, 0.0837], ["Ge", 0.748, 0.2542, 0.0863], ["Ge", 0.4978, 0.5071, 0.0795], ["Ge", 0.7561, 0.743, 0.0819], ["Ge", 0.1391, 0.3859, 0.0404], ["Ge", 0.3598, 0.107, 0.0393], ["Ge", 0.1269, 0.8856, 0.0395], ["Ge", 0.371, 0.6418, 0.0367], ["Ge", 0.635, 0.3761, 0.0421], ["Ge", 0.8769, 0.1319, 0.0483], ["Ge", 0.6321, 0.8774, 0.0447], ["Ge", 0.8831, 0.6145, 0.0397], ["Ge", 0.0008, 0.2532, 0.0071], ["Ge", 0.1876, 0.0374, 0.9834], ["Ge", 0.0364, 0.7194, 0.0022], ["Ge", 0.2015, 0.5636, 0.9977], ["Ge", 0.5219, 0.2208, 0.0097], ["Ge", 0.7402, 0.0257, 0.0066], ["Ge", 0.4891, 0.796, 0.9993], ["Ge", 0.7964, 0.4534, 0.9969], ["O", 0.5653, 0.026, 0.8268], ["N", 0.4563, 0.8649, 0.5561], ["Ga", 0.1249, 0.6214, 0.549], ["N", 0.0198, 0.4802, 0.5599], ["Ga", 0.2105, 0.1544, 0.6221], ["O", 0.4796, 0.8801, 0.7637], ["O", 0.362, 0.3001, 0.8904], ["Ga", 0.5313, 0.3513, 0.8069], ["Ga", 0.7679, 0.4045, 0.7769], ["Ga", 0.5826, 0.1038, 0.4787], ["O", 0.5397, 0.0002, 0.6265], ["O", 0.524, 0.6384, 0.5677], ["O", 0.7686, 0.8499, 0.4698], ["Ga", 0.9399, 0.8369, 0.5732], ["O", 0.3374, 0.7234, 0.5041], ["O", 0.0819, 0.6793, 0.7981], ["Ga", 0.2512, 0.1435, 0.5137], ["Ga", 0.3059, 0.9659, 0.6802], ["O", 0.6344, 0.1281, 0.9894], ["Ga", 0.3911, 0.4597, 0.7404], ["O", 0.4106, 0.4399, 0.8303], ["Ga", 0.2432, 0.4458, 0.8186], ["Ga", 0.1708, 0.0898, 0.81], ["O", 0.9936, 0.748, 0.9542], ["N", 0.4444, 0.3014, 0.7612], ["O", 0.7576, 0.1339, 0.6591], ["Ga", 0.6865, 0.4993, 0.694], ["Ga", 0.1313, 0.5874, 0.9047], ["O", 0.8768, 0.7642, 0.8393], ["Ga", 0.7718, 0.7843, 0.7221], ["Ga", 0.9652, 0.3874, 0.9257], ["O", 0.2451, 0.5032, 0.7669], ["O", 0.5355, 0.2443, 0.6727], ["Ga", 0.4409, 0.2684, 0.5773], ["Ga", 0.5, 0.2877, 0.9189], ["Ga", 0.6958, 0.1081, 0.7983], ["O", 0.3, 0.3912, 0.6986], ["Ga", 0.6093, 0.7921, 0.5716], ["O", 0.0433, 0.637, 0.7112], ["O", 0.1086, 0.2314, 0.5181], ["Ga", 0.4258, 0.3724, 0.6617], ["O", 0.8914, 0.6862, 0.5959], ["O", 0.1371, 0.943, 0.6962], ["N", 0.8744, 0.8333, 0.676], ["Ga", 0.8007, 0.7151, 0.6412], ["O", 0.0075, 0.4466, 0.4672], ["O", 0.9053, 0.3, 0.8799], ["O", 0.6572, 0.8634, 0.8866], ["Ga", 0.5952, 0.6308, 0.7721], ["O", 0.1238, 0.3427, 0.8165], ["O", 0.621, 0.4778, 0.7869], ["N", 0.4175, 0.481, 0.4609], ["N", 0.6664, 0.9157, 0.7027], ["Ga", 0.9126, 0.6692, 0.7943], ["N", 0.0723, 0.2077, 0.5984], ["O", 0.4196, 0.9319, 0.9854], ["O", 0.148, 0.1145, 0.4397], ["Ga", 0.927, 0.9283, 0.8347], ["Ga", 0.2936, 0.5829, 0.4757], ["O", 0.8122, 0.9717, 0.9652], ["Ga", 0.8404, 0.0058, 0.9151], ["O", 0.9249, 0.111, 0.7055], ["Ga", 0.0451, 0.8118, 0.6756], ["Ga", 0.6987, 0.2115, 0.5415], ["O", 0.4202, 0.8873, 0.9], ["O", 0.3333, 0.0808, 0.8024], ["O", 0.5213, 0.4485, 0.7048], ["O", 0.1484, 0.1448, 0.8608], ["Ga", 0.1517, 0.3483, 0.6827], ["O", 0.42, 0.6673, 0.8831], ["O", 0.3935, 0.5312, 0.6377], ["O", 0.3379, 0.8464, 0.4351], ["N", 0.4693, 0.9916, 0.4711], ["O", 0.8666, 0.3477, 0.634], ["Ga", 0.7232, 0.3729, 0.6066], ["O", 0.0816, 0.9475, 0.8084], ["Ga", 0.8119, 0.9976, 0.6837], ["Ga", 0.0558, 0.2856, 0.8594], ["Ga", 0.5399, 0.9993, 0.7283], ["N", 0.9506, 0.9831, 0.5391], ["N", 0.6926, 0.2734, 0.815], ["Ga", 0.3408, 0.1656, 0.7522], ["Ga", 0.4284, 0.9507, 0.809], ["N", 0.3912, 0.0603, 0.714], ["O", 0.6783, 0.6454, 0.7239], ["Ga", 0.6484, 0.4998, 0.915], ["O", 0.3967, 0.3796, 0.544], ["Ga", 0.6104, 0.1483, 0.6364], ["O", 0.2017, 0.5166, 0.5153], ["Ga", 0.1957, 0.8346, 0.6121], ["Ga", 0.0814, 0.3973, 0.5122], ["O", 0.2293, 0.9746, 0.5134], ["O", 0.111, 0.3145, 0.9116], ["O", 0.3095, 0.8455, 0.8275], ["Ga", 0.1488, 0.6241, 0.7507], ["Ga", 0.3786, 0.8868, 0.5007], ["Ga", 0.3111, 0.7836, 0.8783], ["O", 0.5562, 0.7294, 0.9595], ["Ga", 0.3937, 0.7696, 0.7348], ["Ga", 0.9811, 0.5173, 0.6801], ["O", 0.6323, 0.7405, 0.8071], ["O", 0.1587, 0.7489, 0.8911], ["O", 0.6271, 0.124, 0.749], ["O", 0.3697, 0.1275, 0.5564], ["Ga", 0.1717, 0.8171, 0.7982], ["O", 0.1875, 0.7364, 0.6584], ["O", 0.631, 0.4696, 0.6405], ["O", 0.3482, 0.2678, 0.6233], ["Ga", 0.5414, 0.591, 0.6196], ["Ga", 0.6021, 0.0166, 0.8793], ["O", 0.07, 0.1406, 0.9781], ["Ga", 0.8736, 0.5481, 0.5672], ["N", 0.1108, 0.4697, 0.644], ["N", 0.2396, 0.6852, 0.5855], ["O", 0.4913, 0.4686, 0.9212], ["Ga", 0.9845, 0.1498, 0.5549], ["O", 0.0454, 0.7623, 0.5346], ["Ga", 0.5835, 0.278, 0.7243], ["Ga", 0.407, 0.0043, 0.9372], ["Ga", 0.075, 0.9113, 0.5077], ["Ga", 0.3808, 0.7072, 0.5563], ["Ga", 0.4438, 0.3545, 0.4943], ["Ga", 0.2336, 0.5876, 0.6333], ["O", 0.7402, 0.1037, 0.888], ["O", 0.3241, 0.2349, 0.4736], ["O", 0.7341, 0.4841, 0.5679], ["O", 0.8737, 0.5148, 0.7916], ["N", 0.6127, 0.2457, 0.5899], ["O", 0.0177, 0.9159, 0.4581], ["Ga", 0.5456, 0.7487, 0.907], ["Ga", 0.7984, 0.9382, 0.5133], ["O", 0.4586, 0.2892, 0.9702], ["O", 0.0376, 0.8694, 0.6166], ["O", 0.228, 0.5505, 0.9473], ["O", 0.1654, 0.1475, 0.7574], ["Ga", 0.4101, 0.9919, 0.5883], ["N", 0.6329, 0.7392, 0.6286], ["O", 0.9956, 0.3635, 0.7031], ["N", 0.1743, 0.6373, 0.4403], ["O", 0.6947, 0.0639, 0.5166], ["N", 0.6235, 0.6429, 0.4517], ["O", 0.8309, 0.574, 0.6696], ["O", 0.7583, 0.8432, 0.5574], ["O", 0.4422, 0.6247, 0.7519], ["O", 0.5109, 0.1061, 0.9125], ["O", 0.169, 0.1869, 0.6762], ["Ga", 0.7537, 0.2581, 0.8672], ["N", 0.7429, 0.3529, 0.7214], ["Ga", 0.858, 0.2655, 0.6864], ["O", 0.417, 0.8289, 0.6836], ["O", 0.1763, 0.9177, 0.951], ["O", 0.6548, 0.3365, 0.901], ["Ga", 0.0264, 0.3657, 0.6056], ["O", 0.8525, 0.2449, 0.5502], ["O", 0.237, 0.7684, 0.75], ["Ga", 0.3873, 0.5006, 0.8826], ["O", 0.2324, 0.5279, 0.8659], ["O", 0.8759, 0.7871, 0.7608], ["N", 0.2765, 0.986, 0.6236], ["Ga", 0.2372, 0.2137, 0.9052], ["Ga", 0.0593, 0.8549, 0.9196], ["O", 0.8297, 0.0319, 0.8103], ["N", 0.9642, 0.9498, 0.8886], ["O", 0.7468, 0.5237, 0.9553], ["Ga", 0.086, 0.0924, 0.7122], ["Ga", 0.7202, 0.7451, 0.8506], ["O", 0.579, 0.2551, 0.5011], ["O", 0.6494, 0.1243, 0.43], ["O", 0.661, 0.6365, 0.8866], ["N", 0.9078, 0.3488, 0.9762], ["O", 0.2842, 0.1121, 0.9455], ["Ga", 0.5687, 0.8618, 0.66], ["O", 0.9855, 0.5312, 0.9058]]}, "structure_after_r2scan": {"lattice_angstrom": [[11.361, 0.0, 0.0], [0.0, 11.361, 0.0], [0.0, 0.0, 34.051]], "sites_fractional": [["Ge", 0.0412, 0.0036, 0.4164], ["Ge", 0.2437, 0.2214, 0.4222], ["Ge", 0.0458, 0.5296, 0.4243], ["Ge", 0.2414, 0.7397, 0.4049], ["Ge", 0.4459, 0.9505, 0.4183], ["Ge", 0.7262, 0.2252, 0.4064], ["Ge", 0.5148, 0.5411, 0.4249], ["Ge", 0.7165, 0.7468, 0.4302], ["Ge", 0.1338, 0.3766, 0.3802], ["Ge", 0.3764, 0.117, 0.3766], ["Ge", 0.1242, 0.8744, 0.3673], ["Ge", 0.3872, 0.6225, 0.3717], ["Ge", 0.6172, 0.3912, 0.3794], ["Ge", 0.8887, 0.1174, 0.3775], ["Ge", 0.6183, 0.8714, 0.3792], ["Ge", 0.877, 0.6344, 0.3863], ["Ge", 0.0056, 0.2534, 0.3361], ["Ge", 0.2532, 0.004, 0.3316], ["Ge", 0.9895, 0.7438, 0.3344], ["Ge", 0.2539, 0.4967, 0.3345], ["Ge", 0.5017, 0.2506, 0.3362], ["Ge", 0.7471, 0.9974, 0.3364], ["Ge", 0.5052, 0.7532, 0.3327], ["Ge", 0.7564, 0.5066, 0.3382], ["Ge", 0.125, 0.125, 0.2919], ["Ge", 0.375, 0.375, 0.2919], ["Ge", 0.125, 0.625, 0.2919], ["Ge", 0.375, 0.875, 0.2919], ["Ge", 0.625, 0.125, 0.2919], ["Ge", 0.875, 0.375, 0.2919], ["Ge", 0.625, 0.625, 0.2919], ["Ge", 0.875, 0.875, 0.2919], ["Ge", 0.0, 0.0, 0.2502], ["Ge", 0.25, 0.25, 0.2502], ["Ge", 0.0, 0.5, 0.2502], ["Ge", 0.25, 0.75, 0.2502], ["Ge", 0.5, 0.0, 0.2502], ["Ge", 0.75, 0.25, 0.2502], ["Ge", 0.5, 0.5, 0.2502], ["Ge", 0.75, 0.75, 0.2502], ["Ge", 0.125, 0.375, 0.2085], ["Ge", 0.375, 0.125, 0.2085], ["Ge", 0.125, 0.875, 0.2085], ["Ge", 0.375, 0.625, 0.2085], ["Ge", 0.625, 0.375, 0.2085], ["Ge", 0.875, 0.125, 0.2085], ["Ge", 0.625, 0.875, 0.2085], ["Ge", 0.875, 0.625, 0.2085], ["Ge", 0.0, 0.25, 0.1668], ["Ge", 0.25, 0.0, 0.1668], ["Ge", 0.0, 0.75, 0.1668], ["Ge", 0.25, 0.5, 0.1668], ["Ge", 0.5, 0.25, 0.1668], ["Ge", 0.75, 0.0, 0.1668], ["Ge", 0.5, 0.75, 0.1668], ["Ge", 0.75, 0.5, 0.1668], ["Ge", 0.125, 0.125, 0.1251], ["Ge", 0.375, 0.375, 0.1251], ["Ge", 0.125, 0.625, 0.1251], ["Ge", 0.375, 0.875, 0.1251], ["Ge", 0.625, 0.125, 0.1251], ["Ge", 0.875, 0.375, 0.1251], ["Ge", 0.625, 0.625, 0.1251], ["Ge", 0.875, 0.875, 0.1251], ["Ge", 0.9976, 1.0, 0.0841], ["Ge", 0.2524, 0.2514, 0.082], ["Ge", 0.001, 0.4976, 0.0829], ["Ge", 0.2478, 0.7581, 0.0815], ["Ge", 0.4942, 0.0007, 0.0832], ["Ge", 0.7443, 0.256, 0.0861], ["Ge", 0.496, 0.5069, 0.0796], ["Ge", 0.7523, 0.7449, 0.0817], ["Ge", 0.1335, 0.3836, 0.0388], ["Ge", 0.3545, 0.1078, 0.0391], ["Ge", 0.1162, 0.882, 0.0382], ["Ge", 0.3668, 0.6382, 0.0355], ["Ge", 0.6275, 0.3736, 0.0409], ["Ge", 0.8703, 0.1313, 0.0475], ["Ge", 0.6258, 0.8763, 0.0429], ["Ge", 0.8746, 0.6132, 0.0385], ["Ge", 0.9921, 0.2525, 0.006], ["Ge", 0.1694, 0.0308, 0.9821], ["Ge", 0.0294, 0.7134, 0.0009], ["Ge", 0.1955, 0.5614, 0.9966], ["Ge", 0.5144, 0.2181, 0.0085], ["Ge", 0.7323, 0.0267, 0.0054], ["Ge", 0.4822, 0.7906, 0.9977], ["Ge", 0.7856, 0.4525, 0.9957], ["O", 0.5455, 0.0213, 0.8244], ["N", 0.4393, 0.86, 0.5541], ["Ga", 0.1084, 0.6144, 0.5468], ["N", 0.0039, 0.4738, 0.557], ["Ga", 0.1912, 0.1473, 0.6205], ["O", 0.4579, 0.8755, 0.7617], ["O", 0.3434, 0.2915, 0.8881], ["Ga", 0.5098, 0.3446, 0.8048], ["Ga", 0.7455, 0.3961, 0.7748], ["Ga", 0.571, 0.1003, 0.4773], ["O", 0.5206, 0.9943, 0.6244], ["O", 0.5066, 0.6332, 0.5654], ["O", 0.7601, 0.8488, 0.4667], ["Ga", 0.9221, 0.8286, 0.5705], ["O", 0.3247, 0.7193, 0.5018], ["O", 0.0603, 0.6728, 0.7955], ["Ga", 0.2385, 0.1379, 0.5117], ["Ga", 0.2858, 0.9583, 0.6781], ["O", 0.626, 0.1262, 0.9869], ["Ga", 0.3703, 0.4526, 0.7386], ["O", 0.3902, 0.4343, 0.8278], ["Ga", 0.2221, 0.4411, 0.817], ["Ga", 0.1505, 0.0827, 0.8081], ["O", 0.984, 0.7327, 0.952], ["N", 0.4243, 0.2943, 0.7582], ["O", 0.7389, 0.1256, 0.6563], ["Ga", 0.665, 0.4925, 0.6919], ["Ga", 0.1119, 0.5843, 0.9039], ["O", 0.8553, 0.7594, 0.8359], ["Ga", 0.7507, 0.7777, 0.7199], ["Ga", 0.9472, 0.3829, 0.9242], ["O", 0.2245, 0.4974, 0.7647], ["O", 0.5162, 0.2395, 0.6697], ["Ga", 0.4245, 0.2619, 0.5758], ["Ga", 0.4806, 0.2812, 0.9172], ["Ga", 0.6756, 0.1021, 0.7965], ["O", 0.2783, 0.387, 0.696], ["Ga", 0.592, 0.7872, 0.57], ["O", 0.0265, 0.6323, 0.7077], ["O", 0.0958, 0.2248, 0.5152], ["Ga", 0.4039, 0.3669, 0.6597], ["O", 0.8688, 0.6774, 0.5925], ["O", 0.1167, 0.9359, 0.6934], ["N", 0.8545, 0.826, 0.6733], ["Ga", 0.7816, 0.7082, 0.6388], ["O", 0.0001, 0.4398, 0.4641], ["O", 0.8864, 0.2939, 0.8775], ["O", 0.6336, 0.855, 0.8824], ["Ga", 0.5743, 0.6234, 0.769], ["O", 0.1022, 0.3385, 0.8138], ["O", 0.5974, 0.4692, 0.782], ["N", 0.407, 0.476, 0.4587], ["N", 0.6471, 0.91, 0.7006], ["Ga", 0.8907, 0.6635, 0.792], ["N", 0.0559, 0.2016, 0.5952], ["O", 0.4071, 0.9218, 0.9829], ["O", 0.1396, 0.1114, 0.4368], ["Ga", 0.9054, 0.9236, 0.8325], ["Ga", 0.2833, 0.578, 0.4742], ["O", 0.8026, 0.9725, 0.9632], ["Ga", 0.8274, 0.0094, 0.9134], ["O", 0.9055, 0.104, 0.7029], ["Ga", 0.0252, 0.8002, 0.6759], ["Ga", 0.6853, 0.2091, 0.5398], ["O", 0.3996, 0.8835, 0.8976], ["O", 0.3128, 0.0732, 0.7995], ["O", 0.4987, 0.4432, 0.7014], ["O", 0.1295, 0.1398, 0.8581], ["Ga", 0.1304, 0.3423, 0.681], ["O", 0.3993, 0.6627, 0.8799], ["O", 0.3733, 0.5245, 0.6342], ["O", 0.3302, 0.845, 0.433], ["N", 0.4583, 0.9888, 0.4698], ["O", 0.8477, 0.3386, 0.6311], ["Ga", 0.7031, 0.3677, 0.6052], ["O", 0.0601, 0.9416, 0.8055], ["Ga", 0.7931, 0.9906, 0.6817], ["Ga", 0.0384, 0.2814, 0.8578], ["Ga", 0.5204, 0.993, 0.7268], ["N", 0.9362, 0.9763, 0.536], ["N", 0.6728, 0.2684, 0.8123], ["Ga", 0.3208, 0.1574, 0.75], ["Ga", 0.4084, 0.9445, 0.8079], ["N", 0.3732, 0.0556, 0.7105], ["O", 0.6559, 0.6394, 0.72], ["Ga", 0.6285, 0.4939, 0.9141], ["O", 0.3829, 0.3736, 0.5422], ["Ga", 0.5919, 0.1417, 0.6343], ["O", 0.1879, 0.5116, 0.5128], ["Ga", 0.1744, 0.8287, 0.6104], ["Ga", 0.0683, 0.3905, 0.5102], ["O", 0.2153, 0.9696, 0.5109], ["O", 0.0934, 0.3087, 0.9093], ["O", 0.2892, 0.8394, 0.8253], ["Ga", 0.1286, 0.619, 0.7488], ["Ga", 0.3656, 0.8833, 0.4984], ["Ga", 0.2903, 0.78, 0.877], ["O", 0.5423, 0.7224, 0.9566], ["Ga", 0.3725, 0.7647, 0.7332], ["Ga", 0.961, 0.5113, 0.6777], ["O", 0.6208, 0.7326, 0.8026], ["O", 0.1371, 0.7442, 0.8875], ["O", 0.607, 0.1181, 0.7467], ["O", 0.3555, 0.1214, 0.554], ["Ga", 0.1505, 0.8104, 0.7969], ["O", 0.1678, 0.7297, 0.656], ["O", 0.6132, 0.4672, 0.6376], ["O", 0.3283, 0.2621, 0.6209], ["Ga", 0.5206, 0.5872, 0.6177], ["Ga", 0.584, 0.01, 0.8773], ["O", 0.0558, 0.1395, 0.9756], ["Ga", 0.8559, 0.5382, 0.5646], ["N", 0.0907, 0.463, 0.6414], ["N", 0.2213, 0.6805, 0.5831], ["O", 0.471, 0.4634, 0.919], ["Ga", 0.9699, 0.1426, 0.5517], ["O", 0.0285, 0.7546, 0.5315], ["Ga", 0.5624, 0.2709, 0.7219], ["Ga", 0.3917, 0.9986, 0.9362], ["Ga", 0.061, 0.9038, 0.5055], ["Ga", 0.3633, 0.7036, 0.5546], ["Ga", 0.4333, 0.3509, 0.4929], ["Ga", 0.2133, 0.5818, 0.631], ["O", 0.7238, 0.0968, 0.8834], ["O", 0.3125, 0.2318, 0.472], ["O", 0.7193, 0.4683, 0.5636], ["O", 0.8507, 0.5102, 0.7863], ["N", 0.5962, 0.2393, 0.5878], ["O", 0.014, 0.9066, 0.4549], ["Ga", 0.5249, 0.7418, 0.9046], ["Ga", 0.7832, 0.9338, 0.5114], ["O", 0.4471, 0.2832, 0.9687], ["O", 0.017, 0.8601, 0.6135], ["O", 0.213, 0.5483, 0.9451], ["O", 0.1458, 0.1398, 0.7548], ["Ga", 0.3914, 0.9859, 0.5865], ["N", 0.6137, 0.7352, 0.6261], ["O", 0.9744, 0.358, 0.7005], ["N", 0.1671, 0.6329, 0.4377], ["O", 0.6814, 0.0601, 0.5152], ["N", 0.6146, 0.6405, 0.4479], ["O", 0.8119, 0.5662, 0.6663], ["O", 0.7409, 0.8384, 0.5549], ["O", 0.4218, 0.6188, 0.7487], ["O", 0.4947, 0.0995, 0.9105], ["O", 0.1464, 0.181, 0.6737], ["Ga", 0.7346, 0.2542, 0.865], ["N", 0.7213, 0.3459, 0.7183], ["Ga", 0.8372, 0.2587, 0.6844], ["O", 0.3973, 0.8221, 0.6812], ["O", 0.1527, 0.915, 0.9481], ["O", 0.633, 0.3315, 0.8975], ["Ga", 0.0079, 0.3586, 0.6033], ["O", 0.8409, 0.239, 0.5451], ["O", 0.2156, 0.7634, 0.7478], ["Ga", 0.3671, 0.496, 0.8807], ["O", 0.2124, 0.5217, 0.8642], ["O", 0.8624, 0.7777, 0.756], ["N", 0.2567, 0.9798, 0.6212], ["Ga", 0.2186, 0.2066, 0.9044], ["Ga", 0.0378, 0.8471, 0.9178], ["O", 0.8108, 0.0243, 0.8055], ["N", 0.9436, 0.942, 0.886], ["O", 0.7342, 0.5134, 0.9522], ["Ga", 0.0661, 0.0847, 0.7103], ["Ga", 0.6994, 0.7371, 0.8485], ["O", 0.569, 0.2531, 0.4987], ["O", 0.6385, 0.12, 0.4285], ["O", 0.6389, 0.627, 0.8832], ["N", 0.8962, 0.3464, 0.975], ["O", 0.2684, 0.1049, 0.944], ["Ga", 0.549, 0.8565, 0.6582], ["O", 0.9688, 0.5218, 0.9007]]}, "definitions": "The barrier for holes is the channel's valence edge less the insulator's, and that for electrons is the insulator's conduction edge less the channel's. By our own rule, the glass's valence edge passes over one filled level for every 20 anions, which in oxides usually puts it 0.2 to 0.7 eV under the highest, and with nitrogen can put it further. Its conduction edge passes over up to as many empty levels that are spread over fewer than ten atoms.", "run_times": ["r²SCAN and HSE06 on the channel's crystal in our DFT code (8 atoms): 44 s on 16 vCPUs (Intel Xeon).", "melt, quench and vibrations of the glass with PET-MAD, 6 runs (130 atoms): 6,587 to 6,992 s each on 4 vCPUs (AMD EPYC).", "r²SCAN relaxation of the glass in our DFT code, 6 runs (130 atoms): 190 to 612 s each on 16 vCPUs (AMD EPYC, Intel Xeon).", "levels of the glass in our DFT code, once with HSE06 and twice with dielectric-dependent PBE0, 6 runs (130 atoms): 542 to 1,882 s each on 16 vCPUs (AMD EPYC, Intel Xeon).", "melt and quench of the insulator on the channel with PET-MAD, 10 runs (261 atoms): 1,251 to 1,640 s each on 16 vCPUs (AMD EPYC).", "r²SCAN relaxation of the stack in our DFT code, 10 runs (261 atoms): 333 to 1,346 s each on 16 vCPUs (AMD EPYC, Intel Xeon)."]}